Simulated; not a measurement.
{"formula": "CuBr", "space_group": "F-43m", "property": "second-order optical susceptibility", "method": {"name": "r²SCAN perturbation theory to third order, for the electrons at low frequency with the ions held", "program": "The DFT code, with our own scripts for the figures over directions", "known_error": "The error of these figures isn't known, since our tests against measurement counted no such run."}, "notes": ["The response has local fields but no excitons, and keeps r²SCAN's own gap, which is about 0.9 eV on its k-mesh, though a mesh can miss the band edges.", "Copper's filled 3d levels lie too high in r²SCAN, which often makes the gap far too narrow, so the electrons' response may be several times too large.", "A direction in square brackets is a lattice vector's.", "The remaining notes are on the crystal's structure and ground state.", "Another structure of this formula, one from Alexandria in space group I4/m, lies 42 meV per atom below the crystal.", "A real form can lie above another if it is made at high pressure or temperature. DFT can also misrank two forms, as r²SCAN puts rutile above anatase, and hcp Co above bcc.", "r²SCAN binds monovalent Cu in halides too weakly against divalent Cu and the metal, by 0.3 to 0.5 eV for each Cu atom in our tests against measurement. So it makes the real CuCl, CuBr and CuI unstable, and halides with less Cu too stable.", "r²SCAN puts Cu's and Ag's filled d levels too high, so such a compound's gap is typically 1 to 2 eV too narrow, and can close."], "values": {"powder_d_pm_per_V": null, "largest_d_with_pump_and_harmonic_polarised_alike_pm_per_V": null}, "structure": {"cell": {"a": 5.655}, "sites": [["Cu", "4a", 0, 0, 0], ["Br", "4c", 0.25, 0.25, 0.25]], "relaxed_in": "r²SCAN", "starting_structure": "a measured one from the Crystallography Open Database"}, "ground_state": {"method": "r²SCAN", "program": "dft", "energy_above_hull_meV_per_atom": 48, "magnetic_order": "none"}, "notes_on_the_results": {"notes": ["This run failed a check, so its figures are only in these notes, as calculated, and aren't given as values. The crystal has Cu with Cl or Br, and its gap in r²SCAN is under 2 eV. In our tests r²SCAN made the susceptibilities of CuCl and CuBr a quarter larger than HSE06 did, which by Miller's rule doubles χ⁽²⁾.", "d = χ⁽²⁾/2 in pm/V, with x, y and z along a, b and c: d₁₄ = −36.8, and symmetry gives the rest.", "Kurtz and Perry's root mean square over orientations, as for a powder, is 31.1 pm/V. With the pump and its harmonic polarised alike, d reaches 42.4 pm/V, along [111].", "The electrons' refractive index at low frequency is 2.257. Miller's ratio, the powder's d over the cube of the mean susceptibility of 4.10, is 0.452 pm/V. The run bounds its own numerical error at 0.01 pm/V in an entry of d."]}, "run_times": {"this_property": ["r²SCAN DFPT Raman tensors and χ⁽²⁾ with their ground state (2 atoms, 6×6×6 k-mesh, 12×12×12 k-mesh for the density and further k-points of its own for the field's response): 36 s on 16 vCPUs (AMD EPYC)."]}}